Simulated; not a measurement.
{"formula": "Hg4SiS6", "space_group": "Cc", "property": "elastic stiffness", "method": {"name": "r²SCAN, from the stresses under strains of about 1% with the atoms relaxed, at 0 K", "program": "dft", "known_error": "In our tests of r²SCAN on semiconductors and insulators without moments, the bulk modulus was typically 6% from the measured one (167 crystals), and the shear modulus 4%, mostly too high (57)."}, "notes": ["The constants are the independent ones, in Voigt's notation, with x along a and y in the plane of a and b.", "The first three moduli are a polycrystal's, as Hill's means of Reuss's and Voigt's bounds, and they give the sound speeds and the Debye temperature. The hydrostatic bulk modulus is a single crystal's, in the limit of zero pressure. The minimum conductivity is Cahill's estimate of what vibrations alone would carry in the same solid fully disordered, at high temperature, and isn't the crystal's.", "An elastically stable crystal can still have unstable vibrations.", "The values leave out spin–orbit coupling."], "caution": "The crystal's structure or ground state is in some doubt; see the notes after the results.", "structure": {"cell": {"a": 12.466, "b": 7.19, "c": 12.462, "beta": 109.94}, "sites": [["Hg", "4a", 0, 0.0579, 0], ["Hg", "4a", 0.1292, 0.3056, 0.3461], ["Hg", "4a", 0.313, 0.3789, 0.6941], ["Hg", "4a", 0.3334, 0.0953, 0.0076], ["Si", "4a", 0.0612, 0.2324, 0.755], ["S", "4a", 0.1082, 0.4722, 0.6783], ["S", "4a", 0.1323, 0.2696, 0.9353], ["S", "4a", 0.1323, 0.0069, 0.207], ["S", "4a", 0.3187, 0.2548, 0.5051], ["S", "4a", 0.3812, 0.2592, 0.2043], ["S", "4a", 0.4415, 0.2607, 0.8854]], "relaxed_in": "r²SCAN", "starting_structure": "a measured one from the Crystallography Open Database"}, "values": {"bulk_modulus_GPa": 40.3, "shear_modulus_GPa": 17.7, "young_modulus_GPa": 46.2, "poisson_ratio": 0.31, "elastically_stable": true, "elastic_constants_GPa": {"C11": 63.8, "C12": 30.4, "C13": 25.9, "C22": 65.1, "C23": 28.5, "C33": 66.4, "C44": 18.6, "C55": 16.4, "C66": 17.1, "C15": 1.6, "C25": 0.9, "C35": 4.8, "C46": -1.3}, "density_g_per_cm3": 6.47, "hydrostatic_bulk_modulus_GPa": 40.1, "bulk_modulus_bounds_GPa": [40.1, 40.5], "shear_modulus_bounds_GPa": [17.5, 17.8], "universal_anisotropy_index": 0.08, "bulk_over_shear_modulus": 2.28, "young_moduli_along_x_y_z_GPa": [46.7, 45.9, 49.7], "linear_compressibilities_along_x_y_z_per_TPa": [8.62, 7.57, 8.72], "longitudinal_sound_speed_km_per_s": 3.14, "transverse_sound_speed_km_per_s": 1.65, "mean_sound_speed_km_per_s": 1.85, "debye_temperature_K": 191, "minimum_lattice_thermal_conductivity_W_per_m_K": 0.43}, "measured": ["Measured: density 6.67 g/cm³ (monoclinic)."], "ground_state": {"method": "r²SCAN", "program": "dft", "energy_above_hull_meV_per_atom": 13, "magnetic_order": "none"}, "notes_on_the_results": {"notes": ["The remaining notes are on the crystal's structure and ground state.", "Without spin–orbit coupling, a narrow gap in r²SCAN of a compound of Sb, Te, Hg or Tl can be too wide as well as too narrow."]}, "run_times": {"this_property": ["r²SCAN relaxation in a fixed cell for the elastic constants, 9 runs (22 atoms, 108 k-points): from 46 s (3 steps) to 2.4 min (6 steps) on 16 vCPUs (AMD EPYC), summing to 14 min.", "r²SCAN single point for the elastic constants (22 atoms, 108 k-points): 21 s on 16 vCPUs (AMD EPYC).", "Together these used 3.8 vCPU-hours."]}}